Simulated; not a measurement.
{"formula": "BiGa2IrO8", "space_group": "Cmmm", "property": "refractive index and optical absorption", "method": {"name": "r²SCAN by independent particles, moved to HSE06's gap, without excitons, local fields, phonons or spin–orbit coupling", "program": "dft", "known_error": "We have no test on magnets, and in our tests on 54 other crystals with direct gaps over 1.2 eV, it missed the refractive index measured below the gap by 3% on average."}, "notes": ["Spin–orbit coupling, which is left out, may change the gap and this spectrum.", "The onsets share the error of HSE06's gap. In our one test on a magnet of a 4d or 5d metal HSE06's gap was about 2 eV wider than the measured one, and in 44 magnetic insulators of 3d metals it missed by 0.7 eV on average.", "The remaining notes are on the crystal's structure and ground state.", "The magnetic orders were compared without spin–orbit coupling, which is strong on Ir, and can change which is lowest.", "r²SCAN can choose the wrong magnetic order, or give one to a crystal that really has none."], "caution": "Some of these results are doubtful; see the notes after them.", "values": {"refractive_index_at_long_wavelengths": 2.57, "electronic_permittivity": 6.61, "refractive_index_at_589_nm": 3.04, "refractive_index_at_589_nm_by_polarisation": {"along a": 3.34, "along b": 2.76, "along c": 2.99}, "birefringence_at_long_wavelengths": 0.362, "birefringence_at_589_nm": 0.58, "abbe_number": null, "onset_of_direct_absorption_at_1_per_μm_eV": 2.01, "onset_above_band_gap_eV": 0.32, "onset_of_direct_absorption_at_10_per_μm_eV": 2.27, "direct_absorption_at_589_nm_per_μm": 1.2, "efficiency_of_an_ideal_solar_cell_0.5_μm_thick_by_direct_absorption_percent": 20.2}, "structure": {"cell": {"a": 6.463, "b": 6.55, "c": 6.286}, "sites": [["Bi", "2a", 0, 0, 0], ["Ga", "4l", 0, 0.5, 0.2556], ["Ir", "2d", 0, 0, 0.5], ["O", "4g", 0.3195, 0, 0], ["O", "4h", 0.2997, 0, 0.5], ["O", "8n", 0, 0.1985, 0.2683]], "relaxed_in": "r²SCAN", "starting_structure": "a calculated one from the Alexandria database"}, "ground_state": {"method": "r²SCAN", "program": "dft", "energy_above_hull_meV_per_atom": 35, "magnetic_order": "antiferromagnetic"}, "notes_on_the_results": {"notes": ["Every transition is moved up by 1.17 eV, which makes the least direct gap 1.76 eV, as in HSE06. The band gap in HSE06 is 1.69 eV, and without phonons nothing is absorbed between the two.", "The transition across r²SCAN's least direct gap is forbidden or nearly so: its Kane energy 2|p|²/m is under 0.01 eV. No transition at that point up to 3.0 eV higher has a mean Kane energy of 1 eV.", "Some polarisation reaches 1 per μm at 1.77 eV, and each has done so by 2.06 eV. But they don't all reach it at once until 2.24 eV. By axis, it is first reached at 2.06 eV along a, 1.77 eV along b and 1.94 eV along c.", "Up to 9 eV, the mean ε₂, smoothed by 0.1 eV, has peaks of 4.9 at 2.4 eV, 12 at 3.7 eV, 2.6 at 5.6 eV and 4.6 at 6.6 eV.", "Light of 589 nm lies above the direct gap, so the index there is the real part of a complex one, which we haven't tested and which can change fast with the wavelength. The mean index doesn't rise from 656 nm to 486, where it is 2.89 and 2.41, so it has no Abbe number.", "Sunlight (AM1.5G) offers 22.7 mA/cm² above the band gap of 1.69 eV, of which a film 500 nm thick on a mirror, with no reflection at its front, absorbs 15.8 by direct transitions. With only the radiative loss of a perfect absorber with that gap, a film's efficiency would be 20.2%. That is as uncertain as the absorption near the edge.", "The shift exceeds the gap that it corrects, so the strength of the absorption near the edge is uncertain. Where that absorption is strong, the index is uncertain too, even at long wavelengths. In a magnet one shift for all transitions is crude, and those within an ion's own shell, which colour many such crystals, are missing. With Bi, spin–orbit coupling could lower the edge by anything from almost nothing to about 1.2 eV, and no value from this spectrum is corrected for that. If p, d or f levels of Bi and Ir form a band edge, spin–orbit coupling mixes them, which can brighten a weak or forbidden transition, though not one that parity forbids, and can shrink the spread between polarisations.", "HSE06 can hold up moments and open a false gap in a compound of a 4d or 5d metal that is really a metal, as many ruthenates and molybdates are.", "The remaining notes are on the crystal's structure and ground state.", "Without a U, the gap in r²SCAN of a compound with moments on an open d shell can be several times too narrow."]}, "run_times": {"this_property": ["HSE06 single point with band energies (24 atoms, 32 k-points, bands at 4 k-points, spin-polarised): 49 s on 16 vCPUs (AMD EPYC).", "r²SCAN single point with independent-particle optics (24 atoms, 128 k-points, 179 bands, k·p interpolation between the k-points, spin-polarised): 54 s on 16 vCPUs (AMD EPYC).", "r²SCAN single point with independent-particle optics (24 atoms, 128 k-points, 1 k-point for the optics, 40 empty bands, spin-polarised): 29 s on 16 vCPUs (AMD EPYC).", "Together these used 35 vCPU-minutes."]}}